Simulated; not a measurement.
{"material": "amorphous Ge₄₃Te₅₇", "nominal_atomic_percent": {"Ge": 43.0, "Te": 57.0}, "how_its_cells_were_made": "A learned potential (a NEP) cooled 6 melts of about 100 atoms (starting temperature 1200 K) at 0.7 to 6.3 K/ps, under 0.3 GPa, and another, PET-MAD, annealed them. VASP, in r²SCAN+rVV10 without spin, then relaxed each glass's atoms and volume at 0 K. The melts were cooled under a load, which was chosen to bring six trial glasses near their measured densities. So fast a quench leaves more disorder than a real glass has, and the composition may really crystallise or unmix.", "cell": "Number 2 of 4. One cell's values scatter about the glass's.", "atoms_in_the_cell": {"Ge": 43, "Te": 57}, "structure": {"method": "A learned potential's quench, last relaxed in r²SCAN+rVV10 by our DFT code.", "cubic_cell_side_angstrom": 14.657, "positions_angstrom": {"Ge": [[1.69, 4.64, 9.57], [13.97, 12.69, 7.56], [3.13, 1.79, 7.33], [0.5, 13.23, 3.73], [10.77, 10.05, 3.53], [12.26, 9.09, 0.31], [13.55, 8.35, 10.74], [5.61, 13.54, 7.22], [13.55, 9.22, 5.33], [9.48, 7.16, 9.79], [3.76, 13.22, 2.75], [2.83, 8.84, 4.31], [7.18, 0.68, 2.52], [4.0, 10.61, 14.62], [5.82, 1.32, 9.93], [10.84, 13.46, 2.14], [12.48, 0.27, 13.77], [9.3, 5.39, 11.59], [5.63, 11.95, 10.44], [1.04, 7.64, 2.5], [12.66, 0.85, 5.73], [5.19, 9.23, 3.31], [8.57, 4.8, 6.79], [10.08, 9.24, 11.05], [2.73, 7.77, 11.67], [13.01, 11.94, 11.64], [1.59, 5.86, 7.02], [1.61, 1.27, 0.24], [5.74, 4.57, 13.39], [12.17, 6.09, 2.65], [9.08, 1.76, 12.5], [14.59, 1.93, 11.83], [11.98, 4.27, 9.39], [12.46, 2.49, 1.16], [9.28, 13.18, 13.53], [6.35, 11.06, 7.16], [2.06, 10.29, 10.67], [11.81, 3.37, 5.56], [9.03, 3.97, 2.89], [4.29, 4.94, 4.36], [4.43, 6.11, 0.62], [8.1, 12.76, 10.22], [0.33, 10.51, 6.86]], "Te": [[7.68, 0.12, 8.31], [6.72, 3.25, 1.82], [7.9, 6.47, 13.66], [9.18, 12.14, 3.61], [9.94, 8.51, 1.65], [2.44, 5.26, 2.26], [12.9, 0.13, 3.13], [10.56, 4.65, 0.83], [13.77, 6.82, 0.56], [7.07, 9.59, 5.12], [4.57, 0.41, 5.4], [11.02, 9.09, 5.95], [6.53, 8.17, 11.78], [3.9, 12.08, 12.48], [14.18, 3.32, 8.45], [0.16, 10.01, 12.64], [13.55, 3.75, 3.32], [11.79, 6.73, 8.58], [6.17, 10.75, 1.37], [0.56, 14.57, 6.18], [4.58, 5.9, 11.19], [10.03, 3.03, 8.15], [0.47, 14.22, 13.22], [6.14, 6.89, 2.52], [11.45, 7.76, 12.73], [5.31, 14.31, 0.81], [0.6, 6.11, 11.6], [14.41, 6.79, 4.83], [10.88, 14.31, 11.58], [7.1, 14.63, 12.46], [7.52, 3.52, 11.08], [7.52, 6.75, 8.14], [4.88, 9.85, 8.99], [11.54, 13.43, 6.96], [2.08, 0.77, 2.82], [2.02, 11.74, 1.19], [12.12, 12.4, 0.13], [5.1, 3.47, 8.18], [3.97, 13.83, 9.28], [3.91, 7.06, 6.12], [8.26, 10.47, 12.43], [6.79, 3.06, 6.0], [2.9, 8.18, 14.37], [13.35, 10.52, 3.06], [9.47, 5.97, 4.59], [3.98, 1.62, 13.79], [9.43, 0.6, 0.83], [9.76, 1.95, 4.36], [2.48, 2.47, 11.06], [11.53, 4.01, 11.96], [8.72, 11.07, 8.11], [0.88, 8.7, 8.61], [2.04, 3.55, 5.55], [0.12, 13.14, 9.96], [0.13, 3.35, 14.29], [2.51, 11.24, 5.6], [11.82, 10.57, 9.61]]}}, "density": {"method": "The volume that VASP's r²SCAN+rVV10 gave after the learned potential's quench.", "known_error": "It was about 4% under the measured density in 32 chalcogenide glasses and films.", "g_per_cm3": 5.48}, "thermal_conductivity": {"method": "Calculated by the harmonic theory of Allen and Feldman, in r²SCAN+rVV10 without spin, by our plane-wave PAW DFT code. That relaxed the cell's atoms again at its volume, to 0.003 eV/Å, and found its force constants by perturbation theory, at 300 eV and Γ. They were interpolated to 4×4×4 wavevectors. The long-ranged forces of the Born charges are left out in this cell, where the filled and empty levels at that k-point, which may be a defect's, lie within 0.5 eV, and the levels there are smeared by 0.05 eV. A mode's diffusivity sums its couplings to the others by the heat flux, and we gave that sum's delta function a Gaussian's standard deviation of 0.31 meV, which is four spacings of the lower half of the modes. The modes have Bose–Einstein statistics, and the structure is frozen at every temperature. Anharmonicity, the long free paths of sound waves, any electrons' heat and a film's interfaces are left out.", "known_error": "It usually reads low, and it failed its check on changes. For about 35 chalcogenide glasses and films at room temperature, it gave a median of about 0.75 of the measured value, and 0.6 to 1.15 for eight in ten. Most bulk selenides read about 0.7, as did Ge₂Sb₂Te₅, the best-measured film, while one laboratory's films and two Te-rich glasses mostly read high. It followed the changes among bulk Ge–Ga–Se glasses, but among like tellurides it did worse than assuming none. Other temperatures are unchecked, and many such glasses soften or crystallise below 600 K.", "at_300_k_w_per_m_k": 0.15, "along_x_y_and_z_at_300_k_w_per_m_k": [0.135, 0.157, 0.157], "by_temperature_w_per_m_k": {"100 K": 0.14, "150 K": 0.146, "200 K": 0.148, "250 K": 0.149, "300 K": 0.15, "400 K": 0.15, "500 K": 0.151, "600 K": 0.151}}, "notes_on_the_results": {"remarks": ["3 of the 6 melts showed Bragg peaks at first, and ended amorphous only when cooled again, faster.", "2 of the 6 melts ended with crystallites or stacked layers, and are left out."]}, "run_times": ["r²SCAN+rVV10 relaxation, perturbation theory and Allen–Feldman sums in our DFT code (100 atoms): 893 s on 16 vCPUs (AMD EPYC)."]}